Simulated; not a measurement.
{"formula": "La2AuZn", "space_group": "Fm-3m", "property": "orbital make-up of the electronic states", "method": {"name": "r²SCAN, with Löwdin's projections of the states", "program": "our DFT code", "known_error": "In our tests on 61 crystals, our DFT code and VASP agreed within 0.05 eV on a centre and 1 point on a share nine times in ten, but another choice of orbitals often changes a share by 10 to 60% of itself, and typically moves a centre by 0.1 eV, or by 0.3 for an early metal's d and 0.7 for a metal's p."}, "notes": ["Our DFT code projects the states on free atoms' orbitals, made orthogonal by Löwdin's method, and our own script averages over energy, so counts and shares are approximate.", "A shell's centre is the mean energy of the middle 80% of its filled states, over all its element's atoms, and its marks are the means around their 10% and 90% points. Its count includes its share of the bonds, so a formally empty shell has one too.", "In our tests against measurement (in arXiv:1505.05245 and arXiv:2007.11150), r²SCAN put the d states of Zn and Cd 1.6 to 3.2 eV too high.", "Energies are from the Fermi level, and states are counted down to −12 eV, or −17 for La 5d and Zn 3d. A shell may have gaps between its marks, so its centre is a mean and needn't be a level. Weight in a distant band can pull a mark far out, and the centre too.", "Densities of states are of both spins, and are converged to about 5%, except beside narrow peaks and in dips. Those at the Fermi level are averaged over about 0.1 eV, so beside a steep edge they take in its tail.", "The rest of the states lies in shells that aren't named, such as most elements' outer s, or in no orbital, as between the atoms. Most metals' empty p shells aren't projected on, so their neighbours' counts and shares take in part of that weight.", "The d shell of La is wide enough to take in part of the neighbours' states, so its weight in the filled states and at the Fermi level can be too high.", "The f shell of La is empty in the free atom, so its count is mixed in from other states, and its weight in the filled states and at the Fermi level depends much on the projection.", "These states are calculated without spin–orbit coupling, which would split Au 5d."], "values": {"filled_shells": {"La 5d": {"electrons_per_atom": 2.4, "centre_eV": -2.06, "lower_mark_eV": -5.0, "upper_mark_eV": -0.3}, "La 4f": {"electrons_per_atom": 0.2, "centre_eV": -1.47, "lower_mark_eV": -4.8, "upper_mark_eV": -0.1}, "Au 5d": {"electrons_per_atom": 9.5, "centre_eV": -4.84, "lower_mark_eV": -5.1, "upper_mark_eV": -4.4}, "Zn 3d": {"electrons_per_atom": 9.9, "centre_eV": -7.34, "lower_mark_eV": -7.4, "upper_mark_eV": -7.3}}, "states_at_the_fermi_level_per_eV_per_atom": 0.71, "mean_states_per_eV_per_atom_in_ranges_from_the_fermi_level": {"−1.5 to 0 eV": 0.71, "−0.3 to 0 eV": 0.65, "0 to 0.3 eV": 1.22, "0 to 1.5 eV": 1.31}, "shares_at_the_fermi_level_percent": {"La 5d": 68, "La 4f": 9, "Au 5d": 4, "the rest": 19}, "states_at_the_fermi_level_per_eV_per_atom_of_its_element": {"La 5d": 0.97, "La 4f": 0.12, "Au 5d": 0.11, "Zn 3d": 0.009}}, "structure": {"cell": {"a": 7.539}, "sites": [["La", "8c", 0.25, 0.25, 0.25], ["Au", "4a", 0, 0, 0], ["Zn", "4b", 0.5, 0.5, 0.5]], "relaxed_in": "r²SCAN", "starting_structure": "a calculated one from the Alexandria database"}, "ground_state": {"method": "r²SCAN", "program": "our DFT code", "energy_above_hull_meV_per_atom": 51, "magnetic_order": "none"}, "notes_on_the_results": {"notes": ["Within 1.5 eV of the Fermi level the density of states, per eV and atom and averaged over about 0.1 eV, is highest (2.48) at the upper end of that range. Within 1.5 eV of the Fermi level it is lowest (0.42) at the lower end of that range.", "The remaining notes are on the crystal's structure and ground state.", "Another structure of this formula, one from Alexandria in space group Pmma, lies 27 meV per atom below the crystal."]}, "run_times": {"this_property": ["Our DFT code, r²SCAN single point with density of states (4 atoms, 8×8×8 k-mesh, 15×15×15 k-mesh for the density of states): 24 s on 4 vCPUs (Intel Xeon)."]}}